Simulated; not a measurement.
{"formula": "NiTi2O5", "space_group": "Cmcm", "property": "surface energy and band edges", "of": {"face": "(0 0 1)", "terminations": ["NiO, with O at 1.37 Å beneath it as cut", "O, with TiO at 0.48 Å beneath it as cut"]}, "method": {"name": "r²SCAN+U (U = 2.4 eV on Ni and 1.4 eV on Ti) on a slab, with HSE06 for the band edges that are marked so", "program": "dft", "known_error": "Magnets with a gap are untested, and on ten faces of other crystals ionisation energies were on average 0.8 eV too low in r²SCAN and 0.4 eV off in HSE06, and up to 1.7 and 1.1 too low. No slab in those tests had a U."}, "notes": ["The slab was started in the crystal's magnetic order, and no other was tried at the face.", "The band edges are the crystal's own, and leave out the face's states in the gap, which either side may hold.", "The moments are sizes, for each element's outermost atoms, however deep those lie. Each is within a sphere whose radius is about 0.4 of its atom's shortest bond, so a change in that bond at the face changes the value by that alone.", "The cut breaks 11.0 Ni–O (1.97 to 2.20 Å) and 5.5 Ti–O (2.01 Å) bonds per nm², for the two new faces together.", "The slab's two sides differ, so its energy and stress are their means, and any pair of numbers is in the order of the terminations.", "With a U, the d or f electrons at a face may have several states, and no other was sought.", "The slab is bare and stoichiometric. A learned potential (PET-OMat) chose its cut and starting positions, from which r²SCAN+U relaxed it, with its middle held. A reconstruction may have been missed.", "The remaining notes are on the crystal's structure and ground state.", "In our tests on oxides of divalent Mn or Ni, the gap in r²SCAN with a U was mostly too narrow, by up to 1.8 eV.", "r²SCAN+U can choose the wrong magnetic order, or give one to a crystal that really has none."], "structure": {"cell": {"a": 3.788, "b": 9.613, "c": 9.963}, "sites": [["Ni", "4c", 0, 0.1941, 0.25], ["Ti", "8f", 0, 0.1354, 0.5678], ["O", "4c", 0, 0.7758, 0.25], ["O", "8f", 0, 0.0467, 0.1128], ["O", "8f", 0, 0.3153, 0.0624]], "relaxed_in": "r²SCAN+U (U = 2.4 eV on Ni and 1.4 eV on Ti)", "starting_structure": "a calculated one from the Open Quantum Materials Database", "slab": {"atoms": 48, "thickness_A": 29.9, "surface_cell": {"a": 3.79, "b": 5.17, "gamma": 68.5}}}, "values": {"mean_surface_energy_J_per_m2": 0.98, "ionisation_energy_eV": [5.45, 6.36], "electron_affinity_eV": [2.93, 3.84], "ionisation_energy_hse06_eV": [5.88, 6.9], "electron_affinity_hse06_eV": [2.55, 3.57], "empty_surface_states_below_conduction_bottom_eV": 0.24, "mean_tensile_surface_stress_averaged_over_directions_N_per_m": -0.1, "outer_atoms_move_out_from_slab_middle_A": [{"Ni": -0.2, "O": -0.13}, {"O": -0.01}], "moment_within_spheres_of_topmost_atoms_μB": [{"Ni": 1.61}, {"Ni": 1.67}], "their_moment_within_spheres_in_the_crystal_μB": [{"Ni": 1.68}, {"Ni": 1.68}]}, "ground_state": {"method": "r²SCAN+U", "program": "dft", "energy_above_hull_meV_per_atom": 34, "magnetic_order": "antiferromagnetic"}, "notes_on_the_results": {"notes": ["Another cut of this face gives 1.03 J/m²."]}, "run_times": {"this_property": ["The learned potential PET-OMat, first guess at the structure, which DFT may not use (16 atoms): 8 s on 4 vCPUs (Intel Xeon).", "The learned potential PET-OMat, screening and relaxations of candidate slabs, 4 runs: from 68 s (at most 96 atoms, 1 face) to 7.7 min (at most 96 atoms, 13 faces) on 16 vCPUs (AMD EPYC), summing to 16 min.", "r²SCAN+U relaxation in a fixed cell, 8 runs (spin-polarised, cell with vacuum): from 58 s (32 atoms, 25 k-points, 6 steps) to 5.7 min (144 atoms, 4 k-points, 8 steps) on 16 vCPUs (AMD EPYC), summing to 24 min.", "r²SCAN+U single point, 15 runs (spin-polarised): from 27 s (32 atoms, 16 k-points, cell with vacuum) to 5.3 min (144 atoms, 9 k-points, cell with vacuum) on 16 vCPUs (AMD EPYC), summing to 25 min.", "r²SCAN+U single point, 2 runs (16 atoms, spin-polarised): 43 s (108 k-points) and 54 s (84 k-points) on 4 vCPUs (AMD EPYC).", "r²SCAN+U single point with band energies, 4 runs (spin-polarised, cell with vacuum): from 2.7 min (48 atoms, 36 k-points, bands at 43 k-points) to 9.1 min (144 atoms, 9 k-points, bands at 12 k-points) on 16 vCPUs (AMD EPYC), summing to 22 min.", "r²SCAN+U single point with band energies (16 atoms, 81 k-points, bands at 1 k-point, spin-polarised): 38 s on 4 vCPUs (AMD EPYC).", "HSE06 single point with band energies (16 atoms, 81 k-points, bands at 2 k-points, spin-polarised): 92 s on 16 vCPUs (AMD EPYC).", "HSE06 single point, 2 runs (spin-polarised, cell with vacuum): 26 min (32 atoms, 16 k-points) and 52 min (48 atoms, 6 k-points) on 16 vCPUs (AMD EPYC).", "HSE06 single point, unfinished (96 atoms, 4 k-points, spin-polarised, cell with vacuum): 5.0 h on 32 vCPUs (AMD EPYC).", "HSE06 single point, unfinished (64 atoms, 8 k-points, spin-polarised, cell with vacuum): 5.0 h on 16 vCPUs (AMD EPYC).", "Together these used 284 vCPU-hours.", "These runs were for 4 cuts of its faces together."]}}